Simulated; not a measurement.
{"formula": "K3ScSb2Se6", "space_group": "C2/m", "property": "refractive index and optical absorption", "method": {"name": "r²SCAN+rVV10 by independent particles, moved to HSE06's gap, without excitons, local fields, phonons or spin–orbit coupling", "program": "dft", "known_error": "In our tests on 54 crystals with direct gaps over 1.2 eV, it missed the refractive index measured below the gap by 3% on average, while Abbe numbers were about a quarter too high, and absorption near the edge was often only half the measured."}, "notes": ["If p, d or f levels of Sb form a band edge, spin–orbit coupling mixes them, which can brighten a weak or forbidden transition, though not one that parity forbids, and can shrink the spread between polarisations.", "The onsets share the error of HSE06's gap. In our tests on 150 semiconductors to which it gave 1 to 4 eV, HSE06 missed the measured gap by 0.3 eV on average, and was up to about 1 eV too narrow in ionic ones.", "Coordinates of k are in the reciprocal axes of the conventional cell.", "The remaining notes are on the crystal's structure and ground state.", "The gap in r²SCAN+rVV10 is typically 20 to 30% too narrow, by our tests."], "caution": "Some of these results are doubtful; see the notes after them.", "structure": {"cell": {"a": 7.153, "b": 12.386, "c": 7.893, "beta": 107.6}, "sites": [["K", "2a", 0, 0, 0], ["K", "4g", 0, 0.3283, 0], ["Sc", "2d", 0, 0.5, 0.5], ["Sb", "4h", 0, 0.1661, 0.5], ["Se", "4i", 0.2493, 0, 0.7053], ["Se", "8j", 0.2275, 0.3403, 0.7034]], "relaxed_in": "r²SCAN+rVV10", "starting_structure": "a calculated one from the Alexandria database"}, "values": {"refractive_index_at_long_wavelengths": 2.97, "electronic_permittivity": 8.84, "refractive_index_at_589_nm": 3.91, "refractive_index_at_589_nm_by_polarisation": {"perpendicular to the ab plane": 2.98, "along a": 4.28, "along b": 4.31}, "birefringence_at_long_wavelengths": 0.489, "birefringence_at_589_nm": 1.332, "abbe_number": null, "onset_of_direct_absorption_at_1_per_μm_eV": 2.24, "onset_above_band_gap_eV": 0.44, "onset_of_direct_absorption_at_10_per_μm_eV": 2.28, "direct_absorption_at_589_nm_per_μm": 0.012, "efficiency_of_an_ideal_solar_cell_0.5_μm_thick_by_direct_absorption_percent": 13.8}, "ground_state": {"method": "r²SCAN+rVV10", "program": "dft", "energy_above_hull_meV_per_atom": 13, "magnetic_order": "none"}, "notes_on_the_results": {"notes": ["Every transition is moved up by 0.28 eV, which makes the least direct gap 1.87 eV, as in HSE06. The band gap in HSE06 is 1.81 eV, and without phonons nothing is absorbed between the two.", "The transition across r²SCAN+rVV10's least direct gap, at the zone-boundary point k = (0, 0, 0.5), is forbidden or nearly so: its Kane energy 2|p|²/m is under 0.01 eV. The first transition at that point whose mean Kane energy is 1 eV or more lies 0.86 eV higher.", "Direct absorption that is under 1 per μm, but can still matter in a thick piece, begins at the least direct gap of 1.87 eV.", "Some polarisation reaches 1 per μm at 2.24 eV, and at 2.32 eV all of them do, a spread of 0.08 eV. The first polarisation lies along b and the last perpendicular to the ab plane, 90° apart.", "Up to 9 eV, the mean ε₂, smoothed by 0.1 eV, has 5 peaks, of which the lowest in energy and the most prominent are 13 at 2.5 eV, 16 at 4.0 eV, 12 at 5.4 eV and 3.6 at 7.8 eV.", "Light of 589 nm lies above the direct gap, so the index there is the real part of a complex one, which we haven't tested and which can change fast with the wavelength. The mean index doesn't rise from 656 nm to 486, where it is 3.54 and 3.33, so it has no Abbe number.", "Sunlight (AM1.5G) offers 19.5 mA/cm² above the band gap of 1.81 eV, of which a film 500 nm thick on a mirror, with no reflection at its front, absorbs 10.0 by direct transitions. With only the radiative loss of a perfect absorber with that gap, a film's efficiency would be 13.8%.", "Spin–orbit coupling, which is left out, narrows the least direct gap by 0.06 eV, and may move the onsets by as much."]}, "run_times": {"this_property": ["HSE06 single point with band energies (12 atoms, 30 k-points, bands at 5 k-points): 26 s on 16 vCPUs (Intel Xeon).", "r²SCAN+rVV10 single point with independent-particle optics (12 atoms, 60 k-points, 30-point k-mesh for the optics, 147 bands, k·p interpolation between the k-points): 41 s on 4 vCPUs (AMD EPYC).", "r²SCAN+rVV10 single point with independent-particle optics (12 atoms, 60 k-points, 1 k-point for the optics, 28 empty bands): 21 s on 4 vCPUs (AMD EPYC).", "Together these used 11 vCPU-minutes."]}}